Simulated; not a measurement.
{"material": "perovskite CaTiO₃ with 5 Hf for Ti in 8 formula units, with its cations in a quasi-random order, stress-free", "wanted": "its permittivity, soft modes and gap, as a capacitor's dielectric", "series": ["perovskite ATiO₃ with 5 Hf for Ti in 8 formula units, with its cations in a quasi-random order, stress-free: A changes", "perovskite CaTiO₃ with 5 M for Ti in 8 formula units, with its cations in a quasi-random order, stress-free: M changes", "perovskite CaTiO₃ with n times 1 Hf for Ti, with its cations in a quasi-random order, stress-free: the share changes"], "method": "Plane-wave PAW DFT in VASP 6.6.1 (a patched build, r10), at 0 K and without spin, in a neutral periodic cell, Ca₈Ti₃Hf₅O₂₄. It has a cutoff of 600 eV, mostly the GW potentials, a correction for Pulay stress, and 8 k-points, moved a quarter of a step off Γ. Its cations' order is the one in that cell whose pair correlations are nearest to a random alloy's. The learned potential PET-MAD searched for distortions from 34 shaken starts, and PBEsol relaxed its lowest 3 minima and went on from the lowest. As the cell repeats, its remaining Ti atoms form endless sheets of sites under 4 Å apart. Each functional relaxed the atoms and the lattice itself, and went on downhill wherever a vibration at Γ was unstable, alone or with a strain, whose stiffness was taken from the learned potential. So only distortions with this cell's period were tried. Force constants are by central differences: along all 117 directions in PBEsol, and along the soft and polar ones (17 in r²SCAN+rVV10 and 19 in the LDA) in the others, with PBEsol's between the rest. Optical permittivities and Born charges are by perturbation theory, which VASP doesn't have for meta-GGAs. So each permittivity that is labelled r²SCAN+rVV10 has that functional's structure and forces, but PBEsol's optical part and Born charges on that structure. For fields of 1 MV/cm, the atoms are relaxed at fixed strain under the field's forces on their zero-field Born charges, with the symmetry that the field leaves. Gaps are on a finer mesh through Γ. A hybrid's is for the r²SCAN+rVV10 structure, as PBEsol's gap there plus the hybrid's change from it on a coarse mesh. The dielectric-dependent hybrid is PBE0 with its share of exact exchange set to 1 over PBEsol's mean optical permittivity there.", "definitions": "Permittivities are relative and at fixed strain, for one domain with classical ions at 0 K, and have no part from moving walls, hopping defects or carriers. a, b and c are the conventional axes of the ideal perovskite structure, as this cell deforms them. Where it shears them, values along a, b and c are along the three perpendicular directions that lie nearest to them. A mean is a third of the trace. A numerical range is for every force constant being 0.1 eV/Å² stiffer or softer, and a permittivity is given as over a value where a direction that carries a dipole is too flat to resolve. The permittivity between two fields is the change in electric displacement over the change in field, each applied to the relaxed cell. An axis's soft mode is the lowest transverse vibration that gives at least a tenth of the ions' permittivity along it, or else the one that gives most. Where several give about a tenth, a slight change in the forces can change which that is. A negative frequency is an imaginary one. A polar distortion is one that allows a polarisation which the ions on their ideal sites wouldn't, and may be only a dopant's off-centring. Shifts are from the nearest ideal sites, less the anions' mean shift. Their polarisation has no part from the electrons, and includes that of the atoms that move around a dopant or vacancy, which isn't ferroelectricity. Space groups hold within 0.012 Å, and coordinations are Hoppe's effective ones. A cell's framework is the bonds of the cations on Ti's sites, up to 1.3 times each one's mean length. The cell counts as its phase while it keeps most of the ideal framework's bonds, gains few others, and keeps roughly its shape, so it may be tilted, distorted, or rebuilt around a dopant.", "known_errors": ["Against measurements, where the first method is judged by marks that were set beforehand. In these checks alone, a cell with any polar distortion counts as having a 1/ε of 0, since none of the measured crystals is ferroelectric.", "1/ε of zirconates, hafnates, scandates and like perovskites at room temperature, in r²SCAN+rVV10, PBEsol and the LDA: 22 values are off by a mean 10%, 13% and 11%, or with signs −2.5%, −8% and −2.3% (mark 20%). That passes.", "1/ε between undoped oxides or their axes, in r²SCAN+rVV10, PBEsol and the LDA: 20 changes are off by 23%, 24% and 26% of their mean size (mark 50%); the sign is right in 20, 20 and 20 of 20 (mark 80%). That passes. Scored again afterwards, with each polar cell's own permittivity: 20 changes are off by 24%, 26% and 26% of their mean size; the sign is right in 20, 19 and 20 of 20.", "1/ε with doping or alloying, in rutile, perovskites and MgO, where Al in rutile has only a sign, in r²SCAN+rVV10, PBEsol and the LDA: 7 changes are off by 132%, 122% and 136% of their mean size (mark 50%); the sign is right in 8, 5 and 7 of 10 (mark 80%). That misses. Scored again afterwards, with each polar cell's own permittivity: 7 changes are off by 62%, 72% and 63% of their mean size; the sign is right in 8, 6 and 7 of 10.", "The permittivity in a field has no check against measurements for such oxides.", "Undoped oxides' soft modes at room temperature, in r²SCAN+rVV10, PBEsol and the LDA: 11 values are off by a mean 17%, 27% and 15%, or with signs −14%, −27% and −9% (mark 15%). That misses.", "Undoped oxides' lattice constants at room temperature, in r²SCAN+rVV10, PBEsol and the LDA: 12 values are off by a mean 0.2%, 0.3% and 1.2%, or with signs −0.2%, −0.3% and −1.2% (mark 0.5%). That passes.", "Undoped oxides' optical permittivity, which for the first method is PBEsol's on its structure, in r²SCAN+rVV10, PBEsol and the LDA: 7 values are off by a mean 15%, 16% and 15%, or with signs 15%, 16% and 15% (mark 10%). That misses.", "Undoped oxides' gaps, mostly optical ones, in HSE06, the dielectric-dependent hybrid, r²SCAN+rVV10, PBEsol and the LDA: 18 values are off by a mean 8%, 6%, 29%, 42% and 40%, or with signs −2.6%, 3.0%, −29%, −42% and −40% (mark 10%); 11 changes are off by 38%, 20%, 38%, 48% and 43% of their mean size (mark 50%); the sign is right in 10, 11, 10, 9 and 10 of 11 (mark 80%). That passes.", "Undoped CaTiO₃'s permittivity in r²SCAN+rVV10 is about 290 to 590 along its axes, against a measured 170 at room temperature (quoted by Železný and others).", "A ferroelectric cell's permittivity is that of one frozen domain. So a dopant or strain that makes it more polar can lower it here, and yet raise it at room temperature, by bringing the Curie point nearer. No such permittivity has a check against measurements.", "A finer k-mesh moved a soft mode's force constant by up to 0.1 eV/Å² in rutile, anatase and SrTiO₃, which is about 3% of a permittivity of 100, and 30% of one of 1,000. Equivalent axes can differ by as much. Four cases were repeated whole on finer meshes, which moved their gaps by under 1%.", "In the first 63 repeats in Quantum ESPRESSO, with other potentials, PBEsol's 1/ε differed by a median 3%. Soft crystals differed more: KTaO₃'s permittivity was about 330 here and 2,500 there, and BaO's 109 and 75.", "A doped cell is one arrangement, and not an average over them. So the arrangement, and the cell's shape, can decide the sign of a change, and of a trend with the share.", "The learned potential slightly favours polar forms. Of the first 135 cells that were searched again from another seed, two ended lower, by 1 and 4 meV per formula unit. "], "doubts": ["Some of these results are doubtful; see the notes after them."], "static_permittivity_along_a_b_c": {"r²SCAN+rVV10": [37.2, 41.2, 31.3], "PBEsol": [40.7, 45.4, 33.0], "LDA": [36.7, 45.1, 32.9]}, "mean_static_permittivity": {"r²SCAN+rVV10": 36.6, "PBEsol": 39.7, "LDA": 38.2}, "principal_static_permittivities": {"r²SCAN+rVV10": [31.2, 36.8, 41.7], "PBEsol": [32.6, 40.2, 46.3], "LDA": [32.6, 36.5, 45.6]}, "optical_permittivity_along_a_b_c": {"PBEsol on the r²SCAN+rVV10 structure": [4.99, 4.87, 4.89], "PBEsol": [4.98, 4.85, 4.88], "LDA": [5.04, 4.92, 4.96]}, "along b (the most polarisable axis in PBEsol)": {"static_permittivity's_numerical_range": {"r²SCAN+rVV10": [39.5, 43.3], "PBEsol": [42.9, 48.6], "LDA": [42.8, 48.0]}, "permittivity_between_fields_of_±1_MV_per_cm": {"r²SCAN+rVV10": 41.5, "PBEsol": 45.5, "LDA": 46.2}, "polarisation_gained_in_each_field_uC_per_cm2": {"r²SCAN+rVV10": [3.44, 3.73], "PBEsol": [3.87, 4.02], "LDA": [3.81, 4.2]}, "energy_stored_in_each_field_J_per_cm3": {"r²SCAN+rVV10": [1.7, 1.9], "PBEsol": [1.92, 2.03], "LDA": [1.88, 2.16]}}, "soft_mode_along_a_b_c_per_cm": {"r²SCAN+rVV10": [194, 97, 126], "PBEsol": [185, 92, 120], "LDA": [193, 93, 122]}, "its_share_of_the_ions'_permittivity": {"r²SCAN+rVV10": [0.25, 0.11, 0.08], "PBEsol": [0.22, 0.11, 0.09], "LDA": [0.13, 0.12, 0.08]}, "the_cell's_lowest_and_highest_optical_vibration_per_cm": {"PBEsol": [75, 805]}, "gap_eV": {"r²SCAN+rVV10": 3.35, "PBEsol": 2.97, "LDA": 2.86, "HSE06": 4.55, "dielectric-dependent hybrid": 4.85}, "dielectric-dependent_hybrid's_share_of_exact_exchange": 0.203, "space_group": {"r²SCAN+rVV10": "P1, with a polar distortion", "PBEsol": "P1, with a polar distortion", "LDA": "P1, with a polar distortion"}, "a_b_c_A": {"r²SCAN+rVV10": [3.915, 3.917, 3.929], "PBEsol": [3.91, 3.915, 3.928], "LDA": [3.876, 3.873, 3.888]}, "angles_deg": {"r²SCAN+rVV10": [90.1, 88.3, 90.1], "PBEsol": [90.2, 88.3, 90.2], "LDA": [90.1, 88.1, 90.2]}, "volume_per_formula_unit_A3": {"r²SCAN+rVV10": 60.23, "PBEsol": 60.1, "LDA": 58.33}, "mean_polar_shift_of_Ti_along_a_b_c_A": {"r²SCAN+rVV10": [0.0, 0.074, -0.073], "PBEsol": [0.0, 0.08, -0.077], "LDA": [0.0, 0.066, -0.065]}, "polarisation_of_the_ions'_shifts_by_formal_charges_uC_per_cm2": {"r²SCAN+rVV10": 6.0, "PBEsol": 6.2, "LDA": 5.2}, "mean_angle_at_the_anions_that_join_octahedra_deg": {"r²SCAN+rVV10": 148.6, "PBEsol": 148.1, "LDA": 147.4}, "what_explains_them_in_r²SCAN+rVV10": {"by_element": {"Ca": {"mean_bond_A": 2.448, "shortest_bond_A": 2.298, "coordination": 6.8, "largest_shift_A": 0.35, "mean_PBEsol_born_charge_along_a_b_c_e": [2.45, 2.39, 2.45]}, "Ti": {"mean_bond_A": 1.956, "shortest_bond_A": 1.864, "coordination": 5.5, "largest_shift_A": 0.14, "mean_PBEsol_born_charge_along_a_b_c_e": [5.85, 5.94, 5.81]}, "Hf": {"mean_bond_A": 2.068, "shortest_bond_A": 2.041, "coordination": 6.0, "largest_shift_A": 0.02, "mean_PBEsol_born_charge_along_a_b_c_e": [6.04, 5.69, 5.78]}, "O": {"largest_shift_A": 0.67, "mean_PBEsol_born_charge_along_a_b_c_e": [-2.81, -2.72, -2.75]}}, "framework's_bonds": {"ideal": 48, "lost": 0, "new": 0}, "valence_edge": {"over_the_mean_potential_at_the_oxygen_cores_eV": 121.67, "elements'_shares": {"O": 0.94, "Hf": 0.05}}, "conduction_edge": {"over_the_mean_potential_at_the_oxygen_cores_eV": 125.02, "elements'_shares": {"Ti": 0.84, "O": 0.08, "Hf": 0.06}}}, "changes": {"from": "perovskite CaTiO₃, stress-free", "1000 over the mean static permittivity": {"r²SCAN+rVV10": 25.3, "PBEsol": 25.0, "LDA": 21.0, "methods_agree_on_the_sign": "yes", "note": "In PBEsol this change is only an estimate, since a direction in the cell that it's compared with is too flat to resolve. With a force constant of 0.02 eV/Å² there, 1000 over that cell's permittivity is 0.2, but it could be from 0 to 0.9."}, "the permittivity between fields of ±1 MV/cm along the most polarisable axis": {"r²SCAN+rVV10": -149.5, "PBEsol": -162.5, "LDA": -102.8, "methods_agree_on_the_sign": "yes"}, "the gap, in eV": {"r²SCAN+rVV10": 0.51, "PBEsol": 0.54, "LDA": 0.44, "HSE06": 0.58, "dielectric-dependent hybrid": 0.99, "methods_agree_on_the_sign": "yes"}}, "r²SCAN+rVV10_structure": {"cell_A": [[7.828, -0.01, 0.114], [-0.01, 7.835, -0.009], [0.114, -0.009, 7.857]], "fractional_positions": {"Ca": "0.9771 0.9944 0.9822; 0.9944 0.9993 0.4621; 0.0391 0.5083 0.0190; 0.0276 0.5060 0.5253; 0.4708 0.9961 0.9728; 0.4620 0.9987 0.4781; 0.5073 0.5003 0.0333; 0.5230 0.5001 0.5192", "Ti": "0.2472 0.2617 0.2529; 0.2556 0.7587 0.2369; 0.2474 0.7546 0.7363", "Hf": "0.2495 0.2510 0.7513; 0.7509 0.2487 0.2490; 0.7509 0.2499 0.7496; 0.7488 0.7482 0.2510; 0.7494 0.7508 0.7503", "O": "0.2992 0.2880 0.0077; 0.0100 0.1971 0.2043; 0.3025 0.9922 0.2259; 0.2016 0.2096 0.4945; 0.9996 0.3086 0.8048; 0.2160 0.9931 0.8050; 0.2950 0.7105 0.0068; 0.0097 0.7918 0.2088; 0.1969 0.4943 0.2763; 0.2049 0.7896 0.5057; 0.0073 0.7029 0.7984; 0.2839 0.5090 0.7001; 0.6997 0.1863 0.0010; 0.4904 0.2934 0.2976; 0.7206 0.9983 0.3263; 0.8008 0.3126 0.4975; 0.5002 0.1961 0.6949; 0.8263 0.0000 0.7103; 0.7035 0.8111 0.0025; 0.4899 0.6994 0.2966; 0.7797 0.4988 0.1726; 0.7949 0.6871 0.4995; 0.4918 0.8025 0.7057; 0.6748 0.5007 0.7883"}}, "notes_on_the_results": {"doubts": ["In r²SCAN+rVV10, PBEsol and the LDA the cell is polar, so its permittivity may be a frozen ferroelectric's, and far from that at room temperature."]}, "run_times": ["a search with the learned potential PET-MAD, 3 runs (20 to 40 atoms): 56 to 191 s each on 16 vCPUs (AMD EPYC, Intel Xeon).", "PBEsol relaxation in VASP, 4 runs (40 atoms): 216 to 513 s each on 32 vCPUs (AMD EPYC, Intel Xeon).", "PBEsol forces on displaced atoms in VASP, 13 runs (40 atoms): 1,471 to 2,738 s each on 32 vCPUs (AMD EPYC, Intel Xeon).", "r²SCAN+rVV10 relaxation in VASP (40 atoms): 962 s on 32 vCPUs (AMD EPYC).", "PBEsol permittivity and Born charges by perturbation theory in VASP, 2 runs (40 atoms): 885 to 1,156 s each on 32 vCPUs (AMD EPYC).", "r²SCAN+rVV10 forces on displaced atoms in VASP, 7 runs (40 atoms): 566 to 1,280 s each on 32 vCPUs (AMD EPYC, Intel Xeon).", "r²SCAN+rVV10 relaxation under constant forces in VASP, 2 runs (40 atoms): 1,208 to 1,613 s each on 32 vCPUs (AMD EPYC).", "r²SCAN+rVV10 levels on a fine mesh in VASP (40 atoms): 867 s on 32 vCPUs (AMD EPYC).", "PBEsol relaxation under constant forces in VASP, 2 runs (40 atoms): 272 to 447 s each on 32 vCPUs (AMD EPYC, Intel Xeon).", "PBEsol levels on a fine mesh in VASP, 2 runs (40 atoms): 677 to 714 s each on 32 vCPUs (AMD EPYC).", "LDA relaxation in VASP (40 atoms): 554 s on 32 vCPUs (AMD EPYC).", "LDA forces on displaced atoms in VASP, 4 runs (40 atoms): 193 to 1,678 s each on 32 vCPUs (AMD EPYC, Intel Xeon).", "LDA permittivity and Born charges by perturbation theory in VASP (40 atoms): 1,192 s on 32 vCPUs (AMD EPYC).", "LDA relaxation under constant forces in VASP, 2 runs (40 atoms): 375 to 510 s each on 32 vCPUs (AMD EPYC).", "LDA levels on a fine mesh in VASP (40 atoms): 562 s on 32 vCPUs (AMD EPYC).", "HSE06 single point in VASP, 3 runs (20 to 40 atoms): 391 to 1,426 s each on 32 vCPUs (AMD EPYC, Intel Xeon).", "dielectric-dependent hybrid single point in VASP (40 atoms): 1,597 s on 32 vCPUs (AMD EPYC).", "PBEsol relaxation in VASP, 4 runs (20 atoms): 103 to 194 s each on 16 vCPUs (AMD EPYC, Intel Xeon).", "PBEsol forces on displaced atoms in VASP, 4 runs (20 atoms): 459 to 638 s each on 16 vCPUs (AMD EPYC, Intel Xeon).", "r²SCAN+rVV10 relaxation in VASP, 2 runs (20 atoms): 630 to 703 s each on 16 vCPUs (AMD EPYC).", "PBEsol permittivity and Born charges by perturbation theory in VASP, 2 runs (20 atoms): 519 to 872 s each on 16 vCPUs (AMD EPYC).", "r²SCAN+rVV10 forces on displaced atoms in VASP, 5 runs (20 atoms): 498 to 1,066 s each on 16 vCPUs (AMD EPYC, Intel Xeon).", "LDA relaxation in VASP, 2 runs (20 atoms): 141 to 231 s each on 16 vCPUs (AMD EPYC).", "LDA forces on displaced atoms in VASP, 4 runs (20 atoms): 151 to 623 s each on 16 vCPUs (AMD EPYC).", "PBEsol levels on a fine mesh in VASP, 2 runs (20 atoms): 107 to 204 s each on 16 vCPUs (AMD EPYC, Intel Xeon)."]}